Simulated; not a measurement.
{"material": "amorphous B₀.₆Al₀.₄O₁.₅ on GaN", "family": "amorphous insulators on GaN and silicon carbide", "design": {"channel": "GaN", "host": "B", "guest": "Al", "share": 0.4, "nitrogen": 0}, "what": "one periodic stack of amorphous B₀.₆Al₀.₄O₁.₅ and GaN(0001), with two interfaces", "formula": "Al22Ga120B32H18N120O90", "method": "Quenched from the melt with the learned potential PET-MAD, and partly relaxed in r²SCAN with the channel's inner planes held. The barriers use this stack's line-up, HSE06 edges for the channel, and dielectric-dependent PBE0 edges for the vibrating glass. The channel is two mirrored halves, whose backs are capped with hydrogen and face each other across a gap.", "check_against_measurements": {"summary": "Barriers for holes were compared with 18 photoemission values from three groups, mostly of simple oxides on GaN. A change of insulator within one group's values was 0.63 eV off, against 1.03 eV for predicting no change, but among the metal oxides alone it was hardly better than predicting no change. Barriers for electrons failed the same check (1.6 eV off, no better than no change), and oxynitrides, the interface's own dipole and the other properties are unchecked.", "properties": {"barrier for holes": {"bar": "missed, with an error in a change of 0.63 eV, where 0.5 was allowed and predicting no change gives 1.03", "least_change_taken_as_resolved": "0.65 eV"}}, "failed": {"barrier for electrons": "an error in a change of 1.63 eV, against a bar of 0.50 and 1.60 for predicting no change"}}, "known_limit": "Against 12 measured cases on GaN and SiC, ten of this method's conduction edges were within about 0.8 eV, as often high as low. MgO's was about 3 eV too low, and that of an oxide of Al and Ti 1.5 eV too high. So a change in the barrier for electrons between insulators was no better than predicting none.", "caveats": ["By our own rule, a cell is partly crystallised if its cations' strongest Bragg peak is over half a perfect crystal's. Glassy ones have 0.15 to 0.4 of it, and some lie between.", "The hybrid's gaps of these glasses can miss those of real films by about 2 eV either way. Silica's is 9.9 eV against a measured 8.9 (Afanas'ev and Stesmans, 2000), and MgO's barriers on GaN are 2.3 eV for holes and 0.1 for electrons, against a measured 1.2 and 2.8 (Supardan and colleagues, 2019)."], "quench_ps": 13.8, "partly_crystallised": false, "strongest_bragg_peak_of_the_cations": 0.17, "barriers_ev": {"electrons": 3.416, "holes": 2.249}, "r2scan_gap_at_one_k_point_ev": 1.998, "largest_force_left_ev_angstrom": 0.081, "structure_from_learned_potential": {"lattice_angstrom": [[9.567, 5.524, 0.0], [-9.567, 5.524, 0.0], [0.0, 0.0, 47.974]], "sites_fractional": [["Ga", 0.9912, 0.4958, 0.5826], ["Ga", 0.1638, 0.8326, 0.5871], ["Ga", 0.9957, 0.9938, 0.5852], ["Ga", 0.1654, 0.3356, 0.5854], ["Ga", 0.3298, 0.6628, 0.5832], ["Ga", 0.3345, 0.1635, 0.586], ["Ga", 0.501, 0.4992, 0.5852], ["Ga", 0.6648, 0.8335, 0.5832], ["Ga", 0.4979, 0.9966, 0.5814], ["Ga", 0.6623, 0.3263, 0.5856], ["Ga", 0.8346, 0.6618, 0.5849], ["Ga", 0.8312, 0.1623, 0.5829], ["N", 0.1617, 0.6643, 0.5725], ["N", 0.3283, 0.9945, 0.5708], ["N", 0.1668, 0.1665, 0.5738], ["N", 0.3331, 0.4977, 0.5713], ["N", 0.4956, 0.8289, 0.5701], ["N", 0.4984, 0.3321, 0.5718], ["N", 0.6681, 0.6667, 0.5725], ["N", 0.8314, 0.9976, 0.5699], ["N", 0.6659, 0.1626, 0.5702], ["N", 0.8244, 0.4911, 0.57], ["N", 0.9995, 0.8294, 0.5714], ["N", 0.9983, 0.3316, 0.5709], ["Ga", 0.166, 0.6674, 0.5311], ["Ga", 0.3315, 0.9989, 0.5306], ["Ga", 0.1669, 0.1667, 0.5318], ["Ga", 0.3334, 0.4993, 0.5307], ["Ga", 0.4998, 0.8329, 0.5299], ["Ga", 0.5, 0.3331, 0.5312], ["Ga", 0.6672, 0.6664, 0.5312], ["Ga", 0.8335, 0.9998, 0.5301], ["Ga", 0.6672, 0.1671, 0.5301], ["Ga", 0.8314, 0.4985, 0.5302], ["Ga", 0.0002, 0.8327, 0.5311], ["Ga", 0.0001, 0.3331, 0.5304], ["N", 0.0, 0.5, 0.5174], ["N", 0.1667, 0.8333, 0.5174], ["N", 0.0, 0.0, 0.5174], ["N", 0.1667, 0.3333, 0.5174], ["N", 0.3333, 0.6667, 0.5174], ["N", 0.3333, 0.1667, 0.5174], ["N", 0.5, 0.5, 0.5174], ["N", 0.6667, 0.8333, 0.5174], ["N", 0.5, 0.0, 0.5174], ["N", 0.6667, 0.3333, 0.5174], ["N", 0.8333, 0.6667, 0.5174], ["N", 0.8333, 0.1667, 0.5174], ["Ga", 0.0, 0.5, 0.4766], ["Ga", 0.1667, 0.8333, 0.4766], ["Ga", 0.0, 0.0, 0.4766], ["Ga", 0.1667, 0.3333, 0.4766], ["Ga", 0.3333, 0.6667, 0.4766], ["Ga", 0.3333, 0.1667, 0.4766], ["Ga", 0.5, 0.5, 0.4766], ["Ga", 0.6667, 0.8333, 0.4766], ["Ga", 0.5, 0.0, 0.4766], ["Ga", 0.6667, 0.3333, 0.4766], ["Ga", 0.8333, 0.6667, 0.4766], ["Ga", 0.8333, 0.1667, 0.4766], ["N", 0.1667, 0.6667, 0.4632], ["N", 0.3333, 1.0, 0.4632], ["N", 0.1667, 0.1667, 0.4632], ["N", 0.3333, 0.5, 0.4632], ["N", 0.5, 0.8333, 0.4632], ["N", 0.5, 0.3333, 0.4632], ["N", 0.6667, 0.6667, 0.4632], ["N", 0.8333, 1.0, 0.4632], ["N", 0.6667, 0.1667, 0.4632], ["N", 0.8333, 0.5, 0.4632], ["N", 0.0, 0.8333, 0.4632], ["N", 1.0, 0.3333, 0.4632], ["Ga", 0.1667, 0.6667, 0.4224], ["Ga", 0.3333, 1.0, 0.4224], ["Ga", 0.1667, 0.1667, 0.4224], ["Ga", 0.3333, 0.5, 0.4224], ["Ga", 0.5, 0.8333, 0.4224], ["Ga", 0.5, 0.3333, 0.4224], ["Ga", 0.6667, 0.6667, 0.4224], ["Ga", 0.8333, 1.0, 0.4224], ["Ga", 0.6667, 0.1667, 0.4224], ["Ga", 0.8333, 0.5, 0.4224], ["Ga", 0.0, 0.8333, 0.4224], ["Ga", 1.0, 0.3333, 0.4224], ["N", 0.0, 0.5, 0.4091], ["N", 0.1667, 0.8333, 0.4091], ["N", 0.0, 0.0, 0.4091], ["N", 0.1667, 0.3333, 0.4091], ["N", 0.3333, 0.6667, 0.4091], ["N", 0.3333, 0.1667, 0.4091], ["N", 0.5, 0.5, 0.4091], ["N", 0.6667, 0.8333, 0.4091], ["N", 0.5, 0.0, 0.4091], ["N", 0.6667, 0.3333, 0.4091], ["N", 0.8333, 0.6667, 0.4091], ["N", 0.8333, 0.1667, 0.4091], ["Ga", 0.0, 0.5, 0.3683], ["Ga", 0.1667, 0.8333, 0.3683], ["Ga", 0.0, 0.0, 0.3683], ["Ga", 0.1667, 0.3333, 0.3683], ["Ga", 0.3333, 0.6667, 0.3683], ["Ga", 0.3333, 0.1667, 0.3683], ["Ga", 0.5, 0.5, 0.3683], ["Ga", 0.6667, 0.8333, 0.3683], ["Ga", 0.5, 0.0, 0.3683], ["Ga", 0.6667, 0.3333, 0.3683], ["Ga", 0.8333, 0.6667, 0.3683], ["Ga", 0.8333, 0.1667, 0.3683], ["N", 0.1667, 0.6667, 0.355], ["N", 0.3333, 1.0, 0.355], ["N", 0.1667, 0.1667, 0.355], ["N", 0.3333, 0.5, 0.355], ["N", 0.5, 0.8333, 0.355], ["N", 0.5, 0.3333, 0.355], ["N", 0.6667, 0.6667, 0.355], ["N", 0.8333, 1.0, 0.355], ["N", 0.6667, 0.1667, 0.355], ["N", 0.8333, 0.5, 0.355], ["N", 0.0, 0.8333, 0.355], ["N", 1.0, 0.3333, 0.355], ["H", 0.3333, 1.0, 0.3337], ["H", 0.1667, 0.1667, 0.3337], ["H", 0.3333, 0.5, 0.3337], ["H", 0.5, 0.8333, 0.3337], ["H", 0.6667, 0.6667, 0.3337], ["H", 0.6667, 0.1667, 0.3337], ["H", 0.8333, 0.5, 0.3337], ["H", 0.0, 0.8333, 0.3337], ["H", 1.0, 0.3333, 0.3337], ["Ga", 0.0039, 0.4998, 0.0025], ["Ga", 0.1528, 0.8278, 0.9997], ["Ga", 0.9986, 0.0052, 0.0011], ["Ga", 0.1695, 0.3294, 0.0006], ["Ga", 0.3276, 0.6643, 0.0009], ["Ga", 0.335, 0.1627, 0.002], ["Ga", 0.4963, 0.4954, 0.9981], ["Ga", 0.6638, 0.833, 0.0005], ["Ga", 0.4939, 0.9962, 0.0003], ["Ga", 0.6716, 0.3417, 0.9967], ["Ga", 0.8315, 0.6712, 0.0043], ["Ga", 0.8272, 0.1652, 0.9962], ["N", 0.1643, 0.6692, 0.0145], ["N", 0.3243, 0.9905, 0.0139], ["N", 0.1703, 0.1661, 0.0148], ["N", 0.3339, 0.4983, 0.013], ["N", 0.4949, 0.831, 0.0135], ["N", 0.5033, 0.3342, 0.0125], ["N", 0.6585, 0.6628, 0.0135], ["N", 0.8293, 0.0027, 0.0129], ["N", 0.6623, 0.1692, 0.0114], ["N", 0.8362, 0.5022, 0.0137], ["N", 0.9963, 0.839, 0.0151], ["N", 0.9997, 0.328, 0.0124], ["Ga", 0.1668, 0.6678, 0.0546], ["Ga", 0.3319, 0.9981, 0.0542], ["Ga", 0.1673, 0.1665, 0.0547], ["Ga", 0.3339, 0.4995, 0.0539], ["Ga", 0.4992, 0.8332, 0.054], ["Ga", 0.5015, 0.3341, 0.0535], ["Ga", 0.6643, 0.666, 0.0543], ["Ga", 0.8329, 0.0012, 0.0536], ["Ga", 0.6667, 0.1677, 0.0528], ["Ga", 0.8331, 0.4991, 0.0544], ["Ga", 0.0009, 0.8351, 0.055], ["Ga", 0.9996, 0.3312, 0.0536], ["N", 0.0, 0.5, 0.0675], ["N", 0.1667, 0.8333, 0.0675], ["N", 0.0, 0.0, 0.0675], ["N", 0.1667, 0.3333, 0.0675], ["N", 0.3333, 0.6667, 0.0675], ["N", 0.3333, 0.1667, 0.0675], ["N", 0.5, 0.5, 0.0675], ["N", 0.6667, 0.8333, 0.0675], ["N", 0.5, 0.0, 0.0675], ["N", 0.6667, 0.3333, 0.0675], ["N", 0.8333, 0.6667, 0.0675], ["N", 0.8333, 0.1667, 0.0675], ["Ga", 0.0, 0.5, 0.1083], ["Ga", 0.1667, 0.8333, 0.1083], ["Ga", 0.0, 0.0, 0.1083], ["Ga", 0.1667, 0.3333, 0.1083], ["Ga", 0.3333, 0.6667, 0.1083], ["Ga", 0.3333, 0.1667, 0.1083], ["Ga", 0.5, 0.5, 0.1083], ["Ga", 0.6667, 0.8333, 0.1083], ["Ga", 0.5, 0.0, 0.1083], ["Ga", 0.6667, 0.3333, 0.1083], ["Ga", 0.8333, 0.6667, 0.1083], ["Ga", 0.8333, 0.1667, 0.1083], ["N", 0.1667, 0.6667, 0.1216], ["N", 0.3333, 1.0, 0.1216], ["N", 0.1667, 0.1667, 0.1216], ["N", 0.3333, 0.5, 0.1216], ["N", 0.5, 0.8333, 0.1216], ["N", 0.5, 0.3333, 0.1216], ["N", 0.6667, 0.6667, 0.1216], ["N", 0.8333, 1.0, 0.1216], ["N", 0.6667, 0.1667, 0.1216], ["N", 0.8333, 0.5, 0.1216], ["N", 0.0, 0.8333, 0.1216], ["N", 1.0, 0.3333, 0.1216], ["Ga", 0.1667, 0.6667, 0.1624], ["Ga", 0.3333, 1.0, 0.1624], ["Ga", 0.1667, 0.1667, 0.1624], ["Ga", 0.3333, 0.5, 0.1624], ["Ga", 0.5, 0.8333, 0.1624], ["Ga", 0.5, 0.3333, 0.1624], ["Ga", 0.6667, 0.6667, 0.1624], ["Ga", 0.8333, 1.0, 0.1624], ["Ga", 0.6667, 0.1667, 0.1624], ["Ga", 0.8333, 0.5, 0.1624], ["Ga", 0.0, 0.8333, 0.1624], ["Ga", 1.0, 0.3333, 0.1624], ["N", 0.0, 0.5, 0.1758], ["N", 0.1667, 0.8333, 0.1758], ["N", 0.0, 0.0, 0.1758], ["N", 0.1667, 0.3333, 0.1758], ["N", 0.3333, 0.6667, 0.1758], ["N", 0.3333, 0.1667, 0.1758], ["N", 0.5, 0.5, 0.1758], ["N", 0.6667, 0.8333, 0.1758], ["N", 0.5, 0.0, 0.1758], ["N", 0.6667, 0.3333, 0.1758], ["N", 0.8333, 0.6667, 0.1758], ["N", 0.8333, 0.1667, 0.1758], ["Ga", 0.0, 0.5, 0.2165], ["Ga", 0.1667, 0.8333, 0.2165], ["Ga", 0.0, 0.0, 0.2165], ["Ga", 0.1667, 0.3333, 0.2165], ["Ga", 0.3333, 0.6667, 0.2165], ["Ga", 0.3333, 0.1667, 0.2165], ["Ga", 0.5, 0.5, 0.2165], ["Ga", 0.6667, 0.8333, 0.2165], ["Ga", 0.5, 0.0, 0.2165], ["Ga", 0.6667, 0.3333, 0.2165], ["Ga", 0.8333, 0.6667, 0.2165], ["Ga", 0.8333, 0.1667, 0.2165], ["N", 0.1667, 0.6667, 0.2299], ["N", 0.3333, 1.0, 0.2299], ["N", 0.1667, 0.1667, 0.2299], ["N", 0.3333, 0.5, 0.2299], ["N", 0.5, 0.8333, 0.2299], ["N", 0.5, 0.3333, 0.2299], ["N", 0.6667, 0.6667, 0.2299], ["N", 0.8333, 1.0, 0.2299], ["N", 0.6667, 0.1667, 0.2299], ["N", 0.8333, 0.5, 0.2299], ["N", 0.0, 0.8333, 0.2299], ["N", 1.0, 0.3333, 0.2299], ["H", 0.3333, 1.0, 0.2512], ["H", 0.1667, 0.1667, 0.2512], ["H", 0.3333, 0.5, 0.2512], ["H", 0.5, 0.8333, 0.2512], ["H", 0.6667, 0.6667, 0.2512], ["H", 0.6667, 0.1667, 0.2512], ["H", 0.8333, 0.5, 0.2512], ["H", 0.0, 0.8333, 0.2512], ["H", 1.0, 0.3333, 0.2512], ["O", 0.4946, 0.0026, 0.6217], ["B", 0.6201, 0.4936, 0.6916], ["B", 0.77, 0.1989, 0.9326], ["Al", 0.1266, 0.1296, 0.7183], ["O", 0.9858, 0.8397, 0.79], ["O", 0.175, 0.1588, 0.9258], ["O", 0.4301, 0.9176, 0.8837], ["O", 0.26, 0.7527, 0.8484], ["Al", 0.529, 0.3844, 0.8824], ["Al", 0.9759, 0.3297, 0.6362], ["O", 0.9459, 0.4645, 0.6213], ["O", 0.4995, 0.8181, 0.754], ["O", 0.145, 0.4731, 0.8198], ["O", 0.952, 0.0401, 0.7087], ["B", 0.954, 0.7125, 0.9525], ["Al", 0.3641, 0.4547, 0.7074], ["O", 0.5036, 0.083, 0.8312], ["O", 0.3405, 0.8246, 0.7026], ["O", 0.2836, 0.6208, 0.9643], ["O", 0.9176, 0.5647, 0.6626], ["O", 0.6242, 0.2556, 0.6216], ["O", 0.4526, 0.9859, 0.9623], ["O", 0.2092, 0.649, 0.7546], ["O", 0.2018, 0.297, 0.9628], ["B", 0.4232, 0.425, 0.8287], ["O", 0.3409, 0.2362, 0.7731], ["B", 0.1627, 0.5605, 0.9506], ["O", 0.524, 0.2491, 0.8644], ["O", 0.8217, 0.2069, 0.9598], ["Al", 0.8828, 0.4542, 0.9401], ["O", 0.836, 0.7974, 0.6987], ["O", 0.8532, 0.9511, 0.7783], ["Al", 0.9539, 0.1301, 0.7724], ["O", 0.3652, 0.0271, 0.9237], ["B", 0.5593, 0.0492, 0.8093], ["O", 0.2148, 0.2957, 0.7068], ["Al", 0.2502, 0.5855, 0.8459], ["O", 0.2975, 0.3201, 0.8356], ["O", 0.6629, 0.7789, 0.7307], ["O", 0.6459, 0.5302, 0.9042], ["O", 0.9224, 0.2298, 0.751], ["B", 0.1111, 0.9952, 0.8581], ["O", 0.7503, 0.5367, 0.7045], ["O", 0.5055, 0.4752, 0.9584], ["O", 0.0181, 0.0486, 0.964], ["O", 0.3876, 0.4892, 0.6661], ["Al", 0.8949, 0.3407, 0.7323], ["B", 0.617, 0.8715, 0.7348], ["O", 0.0569, 0.0817, 0.8549], ["O", 0.9528, 0.9659, 0.6212], ["O", 0.9081, 0.6214, 0.9301], ["B", 0.6016, 0.7948, 0.9391], ["O", 0.653, 0.876, 0.6208], ["O", 0.7038, 0.3113, 0.8316], ["O", 0.5111, 0.4881, 0.8544], ["O", 0.4715, 0.7823, 0.6691], ["Al", 0.4607, 0.4195, 0.7701], ["B", 0.4823, 0.9286, 0.7673], ["Al", 0.2806, 0.1099, 0.9066], ["O", 0.3829, 0.4964, 0.7488], ["O", 0.1381, 0.8209, 0.6251], ["O", 0.3027, 0.9218, 0.662], ["O", 0.6216, 0.5275, 0.664], ["B", 0.2089, 0.1483, 0.7757], ["B", 0.109, 0.8728, 0.7012], ["O", 0.6619, 0.7122, 0.928], ["B", 0.0285, 0.3647, 0.8105], ["B", 0.7879, 0.7871, 0.7268], ["Al", 0.8253, 0.9932, 0.6344], ["Al", 0.1327, 0.1954, 0.828], ["Al", 0.9013, 0.6749, 0.6859], ["O", 0.3756, 0.6327, 0.7092], ["O", 0.1506, 0.0774, 0.8023], ["O", 0.9655, 0.3222, 0.6719], ["Al", 0.2798, 0.5279, 0.644], ["O", 0.029, 0.5071, 0.9637], ["O", 0.6595, 0.0888, 0.9215], ["O", 0.7136, 0.2771, 0.7249], ["O", 0.0293, 0.2352, 0.8048], ["O", 0.0448, 0.7373, 0.7131], ["O", 0.1962, 0.5045, 0.8773], ["Al", 0.6873, 0.5531, 0.9444], ["O", 0.7203, 0.416, 0.9595], ["O", 0.6966, 0.1392, 0.8011], ["O", 0.1963, 0.0034, 0.8786], ["O", 0.62, 0.4448, 0.761], ["O", 0.0813, 0.8981, 0.8361], ["O", 0.4816, 0.9253, 0.7957], ["Al", 0.7271, 0.441, 0.7372], ["Al", 0.3469, 0.3649, 0.9356], ["Al", 0.353, 0.6376, 0.7467], ["O", 0.374, 0.1371, 0.622], ["O", 0.0848, 0.7875, 0.9627], ["O", 0.4309, 0.6446, 0.8439], ["B", 0.3922, 0.7424, 0.6923], ["O", 0.4788, 0.4787, 0.8046], ["O", 0.9027, 0.4976, 0.7474], ["B", 0.227, 0.5071, 0.9043], ["O", 0.3576, 0.1465, 0.9641], ["B", 0.8985, 0.5514, 0.635], ["O", 0.8367, 0.3207, 0.9175], ["O", 0.3541, 0.6818, 0.6217], ["B", 0.1707, 0.8634, 0.6514], ["O", 0.1732, 0.9962, 0.7129], ["O", 0.4843, 0.507, 0.6229], ["O", 0.6043, 0.7001, 0.8794], ["O", 0.8021, 0.9562, 0.669], ["O", 0.6636, 0.9921, 0.7222], ["O", 0.3247, 0.477, 0.914], ["O", 0.0668, 0.8467, 0.6719], ["O", 0.151, 0.3848, 0.6228], ["O", 0.8392, 0.6132, 0.6208], ["B", 0.0609, 0.4463, 0.6832], ["B", 0.8976, 0.8596, 0.7726], ["B", 0.3895, 0.0563, 0.9518], ["O", 0.8657, 0.7834, 0.7481], ["B", 0.3768, 0.9447, 0.6864], ["O", 0.8316, 0.698, 0.9659], ["Al", 0.0705, 0.6165, 0.7343], ["O", 0.0383, 0.4696, 0.7108], ["O", 0.1057, 0.1253, 0.7567], ["O", 0.9053, 0.3613, 0.8068], ["B", 0.5766, 0.2151, 0.8429], ["B", 0.8676, 0.9452, 0.6907], ["O", 0.5082, 0.4287, 0.7075], ["O", 0.1484, 0.5389, 0.9228], ["B", 0.0685, 0.9301, 0.8099], ["O", 0.4841, 0.0694, 0.6926], ["Al", 0.5852, 0.0985, 0.7224], ["Al", 0.4925, 0.9543, 0.9196], ["B", 0.5139, 0.6176, 0.8589], ["B", 0.7692, 0.2713, 0.8128], ["B", 0.3439, 0.8406, 0.8658], ["Al", 0.491, 0.8459, 0.6355], ["O", 0.4127, 0.2912, 0.9089], ["O", 0.5068, 0.8047, 0.9239], ["O", 0.4825, 0.029, 0.7524], ["O", 0.861, 0.1638, 0.6218], ["B", 0.6354, 0.6512, 0.9023], ["O", 0.6542, 0.8532, 0.9638], ["B", 0.1222, 0.1579, 0.9513], ["B", 0.4971, 0.1386, 0.6242], ["B", 0.5014, 0.5057, 0.6507], ["O", 0.1729, 0.5444, 0.6686]]}, "structure_after_r2scan": {"lattice_angstrom": [[9.567, 5.524, 0.0], [-9.567, 5.524, 0.0], [0.0, 0.0, 47.974]], "sites_fractional": [["Ga", 0.9957, 0.4993, 0.5828], ["Ga", 0.1687, 0.8365, 0.5873], ["Ga", 0.0005, 0.9972, 0.5853], ["Ga", 0.1698, 0.339, 0.5856], ["Ga", 0.3348, 0.6667, 0.5835], ["Ga", 0.3386, 0.1663, 0.586], ["Ga", 0.5047, 0.5015, 0.5854], ["Ga", 0.6698, 0.8373, 0.5834], ["Ga", 0.5017, 0.9998, 0.5814], ["Ga", 0.6664, 0.3292, 0.5855], ["Ga", 0.8389, 0.6647, 0.5849], ["Ga", 0.8358, 0.1664, 0.5832], ["N", 0.1663, 0.6676, 0.5727], ["N", 0.3324, 0.9976, 0.5708], ["N", 0.1712, 0.17, 0.5738], ["N", 0.3372, 0.501, 0.5715], ["N", 0.5004, 0.8323, 0.5703], ["N", 0.5024, 0.335, 0.5718], ["N", 0.6718, 0.6694, 0.5727], ["N", 0.8359, 0.0013, 0.5701], ["N", 0.67, 0.1656, 0.5702], ["N", 0.8285, 0.4939, 0.5702], ["N", 0.0038, 0.8325, 0.5716], ["N", 0.0027, 0.3352, 0.571], ["Ga", 0.1666, 0.6679, 0.5312], ["Ga", 0.3319, 0.9992, 0.5306], ["Ga", 0.1676, 0.1672, 0.5318], ["Ga", 0.3338, 0.4997, 0.5308], ["Ga", 0.5002, 0.8333, 0.53], ["Ga", 0.5004, 0.3335, 0.5312], ["Ga", 0.6676, 0.6668, 0.5313], ["Ga", 0.8339, 0.0003, 0.5302], ["Ga", 0.6677, 0.1674, 0.5301], ["Ga", 0.8318, 0.4987, 0.5303], ["Ga", 0.0008, 0.8333, 0.5312], ["Ga", 0.0006, 0.3335, 0.5305], ["N", 0.0, 0.5, 0.5174], ["N", 0.1667, 0.8333, 0.5174], ["N", 0.0, 0.0, 0.5174], ["N", 0.1667, 0.3333, 0.5174], ["N", 0.3333, 0.6667, 0.5174], ["N", 0.3333, 0.1667, 0.5174], ["N", 0.5, 0.5, 0.5174], ["N", 0.6667, 0.8333, 0.5174], ["N", 0.5, 0.0, 0.5174], ["N", 0.6667, 0.3333, 0.5174], ["N", 0.8333, 0.6667, 0.5174], ["N", 0.8333, 0.1667, 0.5174], ["Ga", 0.0, 0.5, 0.4766], ["Ga", 0.1667, 0.8333, 0.4766], ["Ga", 0.0, 0.0, 0.4766], ["Ga", 0.1667, 0.3333, 0.4766], ["Ga", 0.3333, 0.6667, 0.4766], ["Ga", 0.3333, 0.1667, 0.4766], ["Ga", 0.5, 0.5, 0.4766], ["Ga", 0.6667, 0.8333, 0.4766], ["Ga", 0.5, 0.0, 0.4766], ["Ga", 0.6667, 0.3333, 0.4766], ["Ga", 0.8333, 0.6667, 0.4766], ["Ga", 0.8333, 0.1667, 0.4766], ["N", 0.1667, 0.6667, 0.4632], ["N", 0.3333, 1.0, 0.4632], ["N", 0.1667, 0.1667, 0.4632], ["N", 0.3333, 0.5, 0.4632], ["N", 0.5, 0.8333, 0.4632], ["N", 0.5, 0.3333, 0.4632], ["N", 0.6667, 0.6667, 0.4632], ["N", 0.8333, 1.0, 0.4632], ["N", 0.6667, 0.1667, 0.4632], ["N", 0.8333, 0.5, 0.4632], ["N", 0.0, 0.8333, 0.4632], ["N", 1.0, 0.3333, 0.4632], ["Ga", 0.1667, 0.6667, 0.4224], ["Ga", 0.3333, 1.0, 0.4224], ["Ga", 0.1667, 0.1667, 0.4224], ["Ga", 0.3333, 0.5, 0.4224], ["Ga", 0.5, 0.8333, 0.4224], ["Ga", 0.5, 0.3333, 0.4224], ["Ga", 0.6667, 0.6667, 0.4224], ["Ga", 0.8333, 1.0, 0.4224], ["Ga", 0.6667, 0.1667, 0.4224], ["Ga", 0.8333, 0.5, 0.4224], ["Ga", 0.0, 0.8333, 0.4224], ["Ga", 1.0, 0.3333, 0.4224], ["N", 0.0, 0.5, 0.4091], ["N", 0.1667, 0.8333, 0.4091], ["N", 0.0, 0.0, 0.4091], ["N", 0.1667, 0.3333, 0.4091], ["N", 0.3333, 0.6667, 0.4091], ["N", 0.3333, 0.1667, 0.4091], ["N", 0.5, 0.5, 0.4091], ["N", 0.6667, 0.8333, 0.4091], ["N", 0.5, 0.0, 0.4091], ["N", 0.6667, 0.3333, 0.4091], ["N", 0.8333, 0.6667, 0.4091], ["N", 0.8333, 0.1667, 0.4091], ["Ga", 0.0, 0.5, 0.3683], ["Ga", 0.1667, 0.8333, 0.3683], ["Ga", 0.0, 0.0, 0.3683], ["Ga", 0.1667, 0.3333, 0.3683], ["Ga", 0.3333, 0.6667, 0.3683], ["Ga", 0.3333, 0.1667, 0.3683], ["Ga", 0.5, 0.5, 0.3683], ["Ga", 0.6667, 0.8333, 0.3683], ["Ga", 0.5, 0.0, 0.3683], ["Ga", 0.6667, 0.3333, 0.3683], ["Ga", 0.8333, 0.6667, 0.3683], ["Ga", 0.8333, 0.1667, 0.3683], ["N", 0.1667, 0.6667, 0.355], ["N", 0.3333, 1.0, 0.355], ["N", 0.1667, 0.1667, 0.355], ["N", 0.3333, 0.5, 0.355], ["N", 0.5, 0.8333, 0.355], ["N", 0.5, 0.3333, 0.355], ["N", 0.6667, 0.6667, 0.355], ["N", 0.8333, 1.0, 0.355], ["N", 0.6667, 0.1667, 0.355], ["N", 0.8333, 0.5, 0.355], ["N", 0.0, 0.8333, 0.355], ["N", 1.0, 0.3333, 0.355], ["H", 0.3333, 1.0, 0.3337], ["H", 0.1667, 0.1667, 0.3337], ["H", 0.3333, 0.5, 0.3337], ["H", 0.5, 0.8333, 0.3337], ["H", 0.6667, 0.6667, 0.3337], ["H", 0.6667, 0.1667, 0.3337], ["H", 0.8333, 0.5, 0.3337], ["H", 0.0, 0.8333, 0.3337], ["H", 1.0, 0.3333, 0.3337], ["Ga", 0.0048, 0.5001, 0.0023], ["Ga", 0.1542, 0.8288, 0.9997], ["Ga", 0.0001, 0.0064, 0.0007], ["Ga", 0.1701, 0.3302, 0.0005], ["Ga", 0.3279, 0.6645, 0.0008], ["Ga", 0.3364, 0.1636, 0.0021], ["Ga", 0.4962, 0.4955, 0.9985], ["Ga", 0.6643, 0.8344, 0.0006], ["Ga", 0.4949, 0.9964, 0.0004], ["Ga", 0.6724, 0.3422, 0.9972], ["Ga", 0.8332, 0.6722, 0.0042], ["Ga", 0.8279, 0.1665, 0.9963], ["N", 0.1649, 0.6696, 0.0145], ["N", 0.3255, 0.9915, 0.0139], ["N", 0.1714, 0.167, 0.0147], ["N", 0.3341, 0.4987, 0.0131], ["N", 0.4949, 0.831, 0.0136], ["N", 0.5043, 0.335, 0.0128], ["N", 0.6598, 0.6639, 0.0132], ["N", 0.831, 0.0039, 0.0127], ["N", 0.663, 0.1695, 0.0116], ["N", 0.8375, 0.5031, 0.0138], ["N", 0.9973, 0.8404, 0.015], ["N", 0.0006, 0.3288, 0.0125], ["Ga", 0.1668, 0.6679, 0.0546], ["Ga", 0.3319, 0.9981, 0.0542], ["Ga", 0.1673, 0.1666, 0.0546], ["Ga", 0.3338, 0.4996, 0.0539], ["Ga", 0.499, 0.8332, 0.0541], ["Ga", 0.5016, 0.3342, 0.0536], ["Ga", 0.6644, 0.6661, 0.0542], ["Ga", 0.8333, 0.0014, 0.0535], ["Ga", 0.6666, 0.1677, 0.0529], ["Ga", 0.8334, 0.4993, 0.0544], ["Ga", 0.001, 0.8354, 0.0549], ["Ga", 0.9998, 0.3314, 0.0536], ["N", 0.0, 0.5, 0.0675], ["N", 0.1667, 0.8333, 0.0675], ["N", 0.0, 0.0, 0.0675], ["N", 0.1667, 0.3333, 0.0675], ["N", 0.3333, 0.6667, 0.0675], ["N", 0.3333, 0.1667, 0.0675], ["N", 0.5, 0.5, 0.0675], ["N", 0.6667, 0.8333, 0.0675], ["N", 0.5, 0.0, 0.0675], ["N", 0.6667, 0.3333, 0.0675], ["N", 0.8333, 0.6667, 0.0675], ["N", 0.8333, 0.1667, 0.0675], ["Ga", 0.0, 0.5, 0.1083], ["Ga", 0.1667, 0.8333, 0.1083], ["Ga", 0.0, 0.0, 0.1083], ["Ga", 0.1667, 0.3333, 0.1083], ["Ga", 0.3333, 0.6667, 0.1083], ["Ga", 0.3333, 0.1667, 0.1083], ["Ga", 0.5, 0.5, 0.1083], ["Ga", 0.6667, 0.8333, 0.1083], ["Ga", 0.5, 0.0, 0.1083], ["Ga", 0.6667, 0.3333, 0.1083], ["Ga", 0.8333, 0.6667, 0.1083], ["Ga", 0.8333, 0.1667, 0.1083], ["N", 0.1667, 0.6667, 0.1216], ["N", 0.3333, 1.0, 0.1216], ["N", 0.1667, 0.1667, 0.1216], ["N", 0.3333, 0.5, 0.1216], ["N", 0.5, 0.8333, 0.1216], ["N", 0.5, 0.3333, 0.1216], ["N", 0.6667, 0.6667, 0.1216], ["N", 0.8333, 1.0, 0.1216], ["N", 0.6667, 0.1667, 0.1216], ["N", 0.8333, 0.5, 0.1216], ["N", 0.0, 0.8333, 0.1216], ["N", 1.0, 0.3333, 0.1216], ["Ga", 0.1667, 0.6667, 0.1624], ["Ga", 0.3333, 1.0, 0.1624], ["Ga", 0.1667, 0.1667, 0.1624], ["Ga", 0.3333, 0.5, 0.1624], ["Ga", 0.5, 0.8333, 0.1624], ["Ga", 0.5, 0.3333, 0.1624], ["Ga", 0.6667, 0.6667, 0.1624], ["Ga", 0.8333, 1.0, 0.1624], ["Ga", 0.6667, 0.1667, 0.1624], ["Ga", 0.8333, 0.5, 0.1624], ["Ga", 0.0, 0.8333, 0.1624], ["Ga", 1.0, 0.3333, 0.1624], ["N", 0.0, 0.5, 0.1758], ["N", 0.1667, 0.8333, 0.1758], ["N", 0.0, 0.0, 0.1758], ["N", 0.1667, 0.3333, 0.1758], ["N", 0.3333, 0.6667, 0.1758], ["N", 0.3333, 0.1667, 0.1758], ["N", 0.5, 0.5, 0.1758], ["N", 0.6667, 0.8333, 0.1758], ["N", 0.5, 0.0, 0.1758], ["N", 0.6667, 0.3333, 0.1758], ["N", 0.8333, 0.6667, 0.1758], ["N", 0.8333, 0.1667, 0.1758], ["Ga", 0.0, 0.5, 0.2165], ["Ga", 0.1667, 0.8333, 0.2165], ["Ga", 0.0, 0.0, 0.2165], ["Ga", 0.1667, 0.3333, 0.2165], ["Ga", 0.3333, 0.6667, 0.2165], ["Ga", 0.3333, 0.1667, 0.2165], ["Ga", 0.5, 0.5, 0.2165], ["Ga", 0.6667, 0.8333, 0.2165], ["Ga", 0.5, 0.0, 0.2165], ["Ga", 0.6667, 0.3333, 0.2165], ["Ga", 0.8333, 0.6667, 0.2165], ["Ga", 0.8333, 0.1667, 0.2165], ["N", 0.1667, 0.6667, 0.2299], ["N", 0.3333, 1.0, 0.2299], ["N", 0.1667, 0.1667, 0.2299], ["N", 0.3333, 0.5, 0.2299], ["N", 0.5, 0.8333, 0.2299], ["N", 0.5, 0.3333, 0.2299], ["N", 0.6667, 0.6667, 0.2299], ["N", 0.8333, 1.0, 0.2299], ["N", 0.6667, 0.1667, 0.2299], ["N", 0.8333, 0.5, 0.2299], ["N", 0.0, 0.8333, 0.2299], ["N", 1.0, 0.3333, 0.2299], ["H", 0.3333, 1.0, 0.2512], ["H", 0.1667, 0.1667, 0.2512], ["H", 0.3333, 0.5, 0.2512], ["H", 0.5, 0.8333, 0.2512], ["H", 0.6667, 0.6667, 0.2512], ["H", 0.6667, 0.1667, 0.2512], ["H", 0.8333, 0.5, 0.2512], ["H", 0.0, 0.8333, 0.2512], ["H", 1.0, 0.3333, 0.2512], ["O", 0.5035, 0.0088, 0.6216], ["B", 0.6411, 0.5116, 0.6915], ["B", 0.7729, 0.2009, 0.9329], ["Al", 0.1515, 0.1502, 0.7181], ["O", 0.0145, 0.8605, 0.7882], ["O", 0.1838, 0.1656, 0.9257], ["O", 0.4452, 0.9327, 0.8833], ["O", 0.2939, 0.7792, 0.8446], ["Al", 0.5455, 0.3966, 0.8833], ["Al", 0.9866, 0.3391, 0.6368], ["O", 0.9562, 0.4732, 0.6217], ["O", 0.5273, 0.8419, 0.7546], ["O", 0.1987, 0.4963, 0.8182], ["O", 0.9772, 0.0599, 0.7083], ["B", 0.958, 0.7136, 0.9524], ["Al", 0.3866, 0.4764, 0.7084], ["O", 0.5526, 0.1092, 0.8332], ["O", 0.3641, 0.8452, 0.7032], ["O", 0.2836, 0.6203, 0.9643], ["O", 0.9404, 0.5854, 0.6626], ["O", 0.6325, 0.2621, 0.6218], ["O", 0.4555, 0.9894, 0.9625], ["O", 0.235, 0.674, 0.7545], ["O", 0.2033, 0.2995, 0.9627], ["B", 0.4528, 0.4409, 0.8299], ["O", 0.3698, 0.2611, 0.7722], ["B", 0.1633, 0.559, 0.9502], ["O", 0.5649, 0.2736, 0.8662], ["O", 0.8256, 0.2167, 0.9603], ["Al", 0.8825, 0.454, 0.9403], ["O", 0.8576, 0.8174, 0.698], ["O", 0.8831, 0.9744, 0.7775], ["Al", 0.9842, 0.1536, 0.7723], ["O", 0.3732, 0.0344, 0.9237], ["B", 0.6113, 0.0786, 0.8113], ["O", 0.2372, 0.318, 0.7078], ["Al", 0.2876, 0.6132, 0.845], ["O", 0.3321, 0.3292, 0.8374], ["O", 0.687, 0.8019, 0.7302], ["O", 0.6553, 0.54, 0.9061], ["O", 0.9524, 0.2578, 0.7523], ["B", 0.1316, 0.0066, 0.8569], ["O", 0.7729, 0.5572, 0.704], ["O", 0.5049, 0.4756, 0.9588], ["O", 0.0227, 0.0499, 0.9634], ["O", 0.4049, 0.5038, 0.667], ["Al", 0.9197, 0.364, 0.7332], ["B", 0.6432, 0.8954, 0.7351], ["O", 0.082, 0.0969, 0.8534], ["O", 0.9643, 0.9765, 0.6216], ["O", 0.915, 0.6227, 0.9303], ["B", 0.5995, 0.7991, 0.9398], ["O", 0.6647, 0.884, 0.621], ["O", 0.7544, 0.336, 0.8358], ["O", 0.5385, 0.5076, 0.8553], ["O", 0.4911, 0.8002, 0.6694], ["Al", 0.4884, 0.4446, 0.7707], ["B", 0.5206, 0.9567, 0.7688], ["Al", 0.2901, 0.1175, 0.9063], ["O", 0.4086, 0.521, 0.7499], ["O", 0.1607, 0.8352, 0.6256], ["O", 0.324, 0.9432, 0.663], ["O", 0.6361, 0.5353, 0.6633], ["B", 0.2387, 0.1693, 0.7748], ["B", 0.1326, 0.894, 0.701], ["O", 0.6625, 0.7179, 0.9299], ["B", 0.0763, 0.39, 0.8106], ["B", 0.8101, 0.807, 0.7261], ["Al", 0.8364, 0.0034, 0.6347], ["Al", 0.1685, 0.2121, 0.8273], ["Al", 0.925, 0.6962, 0.6857], ["O", 0.3988, 0.6537, 0.7099], ["O", 0.1852, 0.0947, 0.8014], ["O", 0.9817, 0.3389, 0.6725], ["Al", 0.2947, 0.535, 0.6439], ["O", 0.03, 0.5067, 0.9634], ["O", 0.6673, 0.0845, 0.9224], ["O", 0.7387, 0.3009, 0.7259], ["O", 0.0692, 0.2578, 0.8043], ["O", 0.069, 0.7589, 0.7128], ["O", 0.2248, 0.5392, 0.8767], ["Al", 0.6863, 0.5539, 0.9456], ["O", 0.7211, 0.418, 0.9599], ["O", 0.749, 0.1695, 0.8037], ["O", 0.2103, 0.0095, 0.8784], ["O", 0.649, 0.4749, 0.7613], ["O", 0.1042, 0.912, 0.8347], ["O", 0.5353, 0.9566, 0.7969], ["Al", 0.7532, 0.4665, 0.7375], ["Al", 0.3489, 0.3675, 0.9353], ["Al", 0.3792, 0.662, 0.7474], ["O", 0.3825, 0.1435, 0.6219], ["O", 0.0882, 0.791, 0.9629], ["O", 0.4671, 0.6711, 0.8441], ["B", 0.414, 0.762, 0.6928], ["O", 0.5033, 0.497, 0.8056], ["O", 0.9285, 0.522, 0.7477], ["B", 0.2403, 0.5203, 0.9039], ["O", 0.3615, 0.1509, 0.9642], ["B", 0.915, 0.5654, 0.6353], ["O", 0.834, 0.3215, 0.9173], ["O", 0.3675, 0.6895, 0.6219], ["B", 0.193, 0.8827, 0.6516], ["O", 0.1986, 0.0174, 0.7126], ["O", 0.4871, 0.5074, 0.6232], ["O", 0.6315, 0.7194, 0.8806], ["O", 0.8204, 0.9783, 0.6696], ["O", 0.691, 0.0178, 0.7231], ["O", 0.3317, 0.4818, 0.9135], ["O", 0.0889, 0.8679, 0.6718], ["O", 0.1608, 0.3921, 0.6232], ["O", 0.8553, 0.6268, 0.621], ["B", 0.0808, 0.4629, 0.6834], ["B", 0.925, 0.8814, 0.7715], ["B", 0.3942, 0.0611, 0.952], ["O", 0.8888, 0.8034, 0.7471], ["B", 0.3997, 0.9658, 0.6872], ["O", 0.8343, 0.6982, 0.9658], ["Al", 0.096, 0.6394, 0.7342], ["O", 0.0615, 0.4898, 0.7111], ["O", 0.1333, 0.1453, 0.7563], ["O", 0.9553, 0.3929, 0.8105], ["B", 0.6237, 0.2404, 0.8457], ["B", 0.8902, 0.9663, 0.6904], ["O", 0.5317, 0.4524, 0.7081], ["O", 0.1505, 0.5358, 0.9224], ["B", 0.0972, 0.9479, 0.8084], ["O", 0.5066, 0.0902, 0.6939], ["Al", 0.6105, 0.1221, 0.7234], ["Al", 0.4971, 0.9586, 0.9198], ["B", 0.5454, 0.6394, 0.8594], ["B", 0.8198, 0.2994, 0.8164], ["B", 0.3688, 0.8626, 0.8636], ["Al", 0.5031, 0.8546, 0.6355], ["O", 0.4211, 0.2985, 0.9083], ["O", 0.5022, 0.804, 0.9243], ["O", 0.515, 0.0556, 0.7544], ["O", 0.8703, 0.1734, 0.6221], ["B", 0.6489, 0.6634, 0.904], ["O", 0.6501, 0.8611, 0.9643], ["B", 0.1265, 0.1611, 0.9511], ["B", 0.5054, 0.1449, 0.6243], ["B", 0.5136, 0.513, 0.651], ["O", 0.1929, 0.5582, 0.6687]]}, "definitions": "The barrier for holes is the channel's valence edge less the insulator's, and that for electrons is the insulator's conduction edge less the channel's. By our own rule, the glass's valence edge passes over one filled level for every 20 anions, which in oxides usually puts it 0.2 to 0.7 eV under the highest, and with nitrogen can put it further. Its conduction edge passes over up to as many empty levels that are spread over fewer than ten atoms.", "run_times": ["r²SCAN and HSE06 on the channel's crystal (4 atoms): 11 s on 16 vCPUs (Intel Xeon).", "melt, quench and vibrations of the glass with PET-MAD, 6 runs (125 atoms): 2,730 to 4,845 s each on 4 vCPUs (AMD EPYC).", "r²SCAN relaxation of the glass in the DFT code, 6 runs (125 atoms): 120 to 436 s each on 16 vCPUs (AMD EPYC, Intel Xeon).", "levels of the glass in the DFT code, once with HSE06 and twice with dielectric-dependent PBE0, 6 runs (125 atoms): 251 to 324 s each on 16 vCPUs (AMD EPYC, Intel Xeon).", "melt and quench of the insulator on the channel with PET-MAD, 10 runs (312 atoms): 1,306 to 6,150 s each on 16 vCPUs (AMD EPYC, Intel Xeon).", "r²SCAN relaxation of the stack in the DFT code, 10 runs (402 atoms): 336 to 803 s each on 16 vCPUs (AMD EPYC, Intel Xeon)."]}